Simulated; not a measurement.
{"formula": "SrPdO3", "space_group": "P6_3mc", "property": "band gap", "method": {"name": "HSE06, without phonons or spin–orbit coupling, but for the values that name the coupling", "program": "dft", "known_error": "We have no test on such crystals, and in our tests on nine compounds of Pd, Pt or Ir without moments, none an oxide, fluoride or chloride, HSE06 missed the measured gap by 0.3 eV on average, either way."}, "notes": ["If this gap lies between the filled and the empty d levels of Pd, excitations within that shell can absorb light far below it.", "HSE06's band edges were sought on its k-mesh, at points where the ground state's bands lie at or near their edges, and where its own levels pointed to a narrower gap. So a place that symmetry doesn't fix is usually taken from those bands, and is only rough.", "Coordinates of k are in the reciprocal axes of the conventional cell."], "structure": {"cell": {"a": 5.5, "c": 5.32}, "sites": [["Sr", "2b", "1/3", "2/3", 0], ["Pd", "2a", 0, 0, 0.123], ["O", "6c", 0.1576, 0.8424, 0.3698]], "relaxed_in": "r²SCAN", "starting_structure": "a calculated one from the Open Quantum Materials Database"}, "values": {"band_gap_eV": 3.28, "gap_type": "indirect", "valence_top_at": "M", "conduction_bottom_at": "near k = (0.5, 0, 0.41)", "least_direct_gap_eV": 3.54, "least_direct_gap_at": "M", "band_gap_with_spin_orbit_eV": 3.27}, "ground_state": {"method": "r²SCAN", "program": "dft", "energy_above_hull_meV_per_atom": 33, "band_gap_eV": 1.88, "magnetic_order": "none"}, "notes_on_the_results": {"notes": ["The gap with spin–orbit coupling is HSE06's, less the 0.01 eV that the coupling takes from the gap in r²SCAN on this structure.", "The remaining notes are on the crystal's structure and ground state.", "Another structure of this formula, one from OQMD in space group C222_1, lies 24 meV per atom below the crystal."]}, "run_times": {"this_property": ["HSE06 single point with band energies (10 atoms, 5×5×5 k-mesh, bands at 6 k-points): 26 s on 16 vCPUs (AMD EPYC).", "r²SCAN+SOC single point with band energies (10 atoms, 5×5×5 k-mesh, with a search for the band edges over many further k-points): 13 s on 16 vCPUs (AMD EPYC).", "Together these used 10 vCPU-minutes.", "Of these, the runs added for a study of the band edges with spin–orbit coupling (methods run: r²SCAN+SOC) used 3.5 vCPU-minutes.", "A calculation may also rest on runs that weren't added for it."]}}